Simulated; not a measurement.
{"formula": "TaNb4Ga3", "space_group": "I4/mcm", "property": "orbital make-up of the electronic states", "method": {"name": "r²SCAN, with Löwdin's projections of the states", "program": "our DFT code", "known_error": "In our tests on 61 crystals, our DFT code and VASP agreed within 0.05 eV on a centre and 1 point on a share nine times in ten, but another choice of orbitals often changes a share by 10 to 60% of itself, and typically moves a centre by 0.1 eV, or by 0.3 for an early metal's d and 0.7 for a metal's p."}, "notes": ["Our DFT code projects the states on free atoms' orbitals, made orthogonal by Löwdin's method, and our own script averages over energy, so counts and shares are approximate.", "A shell's centre is the mean energy of the middle 80% of its filled states, over all its element's atoms, and its marks are the means around their 10% and 90% points. Its count includes its share of the bonds, so a formally empty shell has one too.", "Energies are from the Fermi level, and states are counted down to −17 eV. A shell may have gaps between its marks, so its centre is a mean and needn't be a level. Weight in a distant band can pull a mark far out, and the centre too.", "Densities of states are of both spins, and are converged to about 5%, except beside narrow peaks and in dips. Those at the Fermi level are averaged over about 0.1 eV, so beside a steep edge they take in its tail.", "The rest of the states lies in shells that aren't named, such as most elements' outer s, or in no orbital, as between the atoms. Most metals' empty p shells aren't projected on, so their neighbours' counts and shares take in part of that weight.", "These states are calculated without spin–orbit coupling, which would split Ta 5d."], "structure": {"cell": {"a": 10.273, "c": 5.099}, "sites": [["Ta", "4b", 0, 0.5, 0.25], ["Nb", "16k", 0.0763, 0.2218, 0], ["Ga", "4a", 0, 0, 0.25], ["Ga", "8h", 0.1646, 0.6646, 0]], "relaxed_in": "r²SCAN", "starting_structure": "a calculated one from the Alexandria database"}, "values": {"filled_shells": {"Ta 5d": {"electrons_per_atom": 4.0, "centre_eV": -2.2, "lower_mark_eV": -4.9, "upper_mark_eV": -0.6}, "Nb 4d": {"electrons_per_atom": 4.2, "centre_eV": -1.86, "lower_mark_eV": -5.0, "upper_mark_eV": -0.4}, "Ga 4s": {"electrons_per_atom": 1.0, "centre_eV": -6.99, "lower_mark_eV": -8.7, "upper_mark_eV": -3.3}, "Ga 4p": {"electrons_per_atom": 2.3, "centre_eV": -2.69, "lower_mark_eV": -5.7, "upper_mark_eV": -0.9}}, "states_at_the_fermi_level_per_eV_per_atom": 0.57, "mean_states_per_eV_per_atom_in_ranges_from_the_fermi_level": {"−1.5 to 0 eV": 0.86, "−0.3 to 0 eV": 0.67, "0 to 0.3 eV": 0.52, "0 to 1.5 eV": 0.54}, "shares_at_the_fermi_level_percent": {"Nb 4d": 72, "Ta 5d": 13, "Ga 4p": 8, "Ga 4s": 1, "the rest": 5}, "states_at_the_fermi_level_per_eV_per_atom_of_its_element": {"Ta 5d": 0.61, "Nb 4d": 0.82, "Ga 4s": 0.017, "Ga 4p": 0.13}}, "ground_state": {"method": "r²SCAN", "program": "our DFT code", "energy_above_hull_meV_per_atom": 24, "magnetic_order": "none"}, "notes_on_the_results": {"notes": ["Within 1.5 eV of the Fermi level the density of states, per eV and atom and averaged over about 0.1 eV, is highest (1.14) at −0.80 eV. It stays above half of that from −2.98 to −0.48 eV, which reaches beyond those 1.5 eV. Within 1.5 eV of the Fermi level it is lowest (0.37) at +0.70 eV."]}, "run_times": {"this_property": ["Our DFT code, r²SCAN single point with density of states (16 atoms, 8×8×8 k-mesh, 15×15×15 k-mesh for the density of states): 53 s on 16 vCPUs (AMD EPYC)."]}}